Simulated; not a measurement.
{"formula": "VFeRuAl", "space_group": "F-43m", "property": "Seebeck coefficient against doping and temperature", "of": {"carriers": "electrons"}, "method": {"name": "Boltzmann equation at a constant relaxation time, on HSE06's bands with spin–orbit coupling, as our own script fitted them to its levels and r²SCAN's", "program": "The DFT code and BoltzTraP2 26.3.1", "known_error": "In our tests on five undoped semimetals at 300 K, it had the wrong sign in two, and missed the measured coefficients by 8 to 79 μV/K, while it gave another, Fe₂VAl, a false gap of about 1 eV. In later tests with the DFT code on ScAs and WSi₂, whose bands overlap by over 1 eV, it had the right signs, and missed their small coefficients by up to 7 μV/K. Our only test on a doped crystal whose bands overlap by over 0.1 eV in r²SCAN was Cu₃SbSe₄, which is really a semiconductor, and there it missed measured coefficients by up to 370 μV/K."}, "notes": ["BoltzTraP2 interpolated the bands from 80 k-points that symmetry leaves distinct, and misses further points near the edges by about 1 meV.", "In an intermetallic compound of a transition metal, HSE06 can make the gap far too wide.", "Each mass is that of one parabolic band with as many electrons and the same conductivity or Seebeck coefficient. Those are of the electrons alone, and count the undoped crystal's own among them.", "While one sign of carrier conducts, the coefficient depends on how the relaxation time changes with energy, and not on its length. The second set of values has scattering in proportion to the density of states, which in doped crystals missed measurements by more, nearly always falling short, and sometimes had the wrong sign.", "The highest power factor is sought among the dopings of 10¹⁷ to 10²¹ per cm³ that give the coefficient the carriers' own sign, and leave the Fermi level within 0.5 eV of the gap.", "Doping only moves the Fermi level in the static crystal's bands, which is crude at 10²¹ per cm³. Phonon drag and polarons are left out, and whether the crystal can be so doped or so heated isn't calculated.", "The remaining notes are on the crystal's structure and ground state.", "r²SCAN puts the magnetic metals Cr, Fe and Co too low in energy beside many of their compounds, so one that has been made can seem unstable, most of all where that element is among its competing phases."], "caution": "Some of these results are doubtful; see the notes after them.", "structure": {"cell": {"a": 5.827}, "sites": [["V", "4a", 0, 0, 0], ["Fe", "4c", 0.25, 0.25, 0.25], ["Ru", "4d", 0.75, 0.75, 0.75], ["Al", "4b", 0.5, 0.5, 0.5]], "relaxed_in": "r²SCAN", "starting_structure": "a calculated one from the Open Quantum Materials Database"}, "values": {"net_doping_per_cm3": [1e+18, 1e+19, 1e+20, 1e+21], "seebeck_coefficient_microvolt_per_K": {"300 K": [-460, -266, -104, -29], "600 K": [-553, -360, -177, -57], "900 K": [-286, -405, -229, -86]}, "seebeck_coefficient_with_scattering_by_density_of_states_microvolt_per_K": {"300 K": [-404, -213, -62, -3], "600 K": [-493, -299, -120, -10], "900 K": [-350, -344, -163, -22]}, "conductivity_over_relaxation_time_1e18_per_ohm_m_s": {"300 K": [0.073, 0.72, 6.6, 44], "600 K": [0.065, 0.64, 6.0, 42], "900 K": [0.14, 0.58, 5.4, 40]}, "undoped_seebeck_coefficient_microvolt_per_K": {"600 K": -225, "900 K": -133}, "undoped_seebeck_coefficient_with_scattering_by_density_of_states_microvolt_per_K": {"600 K": -341, "900 K": -267}, "undoped_conductivity_over_relaxation_time_1e18_per_ohm_m_s": {"600 K": 0.0061, "900 K": 0.12}, "undoped_carriers_of_each_sign_per_cm3": {"600 K": 6.2e+16, "900 K": 1.4e+18}, "fermi_level_above_the_conduction_band_bottom_eV": {"300 K": [-0.07, -0.01, 0.09, 0.35], "600 K": [-0.21, -0.09, 0.06, 0.34], "900 K": [-0.31, -0.18, 0.01, 0.32]}, "conductivity_mass_in_electron_masses": {"300 K": [0.39, 0.39, 0.43, 0.64], "600 K": [0.44, 0.44, 0.47, 0.67], "900 K": [0.49, 0.5, 0.52, 0.71]}, "seebeck_mass_in_electron_masses": {"300 K": [0.77, 0.78, 0.81, 0.96], "600 K": [0.82, 0.82, 0.84, 0.97], "900 K": [0.86, 0.87, 0.88, 1.0]}, "highest_power_factor_over_relaxation_time_1e10_W_per_m_K2_s": {"300 K": 7.3, "600 K": 20, "900 K": 34}, "doping_at_that_power_factor_per_cm3": {"300 K": 6e+19, "600 K": 2e+20, "900 K": 3e+20}, "seebeck_coefficient_at_that_power_factor_microvolt_per_K": {"300 K": -133, "600 K": -136, "900 K": -143}, "gap_of_these_bands_eV": 0.71}, "ground_state": {"method": "r²SCAN", "program": "dft", "energy_above_hull_meV_per_atom": 30, "magnetic_order": "none"}, "notes_on_the_results": {"notes": ["The bands are r²SCAN's, corrected by a fit to HSE06's own levels at 78 k-points. Near the edges the fit misses a point that is left out of it by about 14 meV, on average.", "The bands have a gap of 0.71 eV, against an overlap of 0.23 eV in r²SCAN with spin–orbit coupling.", "Within 0.3 eV of their bottom, the conduction bands have minima at X (3 valleys). Near the valence band's top the fit misses one of HSE06's own levels by 25 meV. Valleys with a barrier of under 15 meV between them count as one.", "If the real crystal has a gap, even HSE06 may leave it too narrow or closed, since the structure was relaxed without one, which can move the bonds that set it.", "The undoped crystal's own electrons and holes change the coefficient by 10 μV/K or more up to 10¹⁹ per cm³ at 900 K, and the second set's often at heavier doping and lower temperature too. Those values hang on the gap, and on giving electrons and holes the same relaxation time.", "The undoped values hang on the gap, and the coefficient above all on the assumption that electrons and holes have the same relaxation time. At 600 K they hold only for a perfect crystal, since a real one's defects can outnumber so few carriers. At 300 K the gap is too wide for the sums to give them.", "The remaining notes are on the crystal's structure and ground state.", "The ground state's bands, in r²SCAN, touch or overlap only slightly, and that functional can close a real gap."]}, "run_times": {"this_property": ["r²SCAN+SOC single point with band energies, 5 runs (4 atoms, 1,024 k-points): from 16 s (bands at 4 k-points) to 26 s (bands at 63 k-points) on 4 vCPUs (Intel Xeon), summing to 1.7 min.", "Gaussian-process model of a hybrid's correction to the bands, 4 runs: 2 s each on 4 vCPUs (AMD EPYC), summing to 8 s.", "HSE06+SOC single point with band energies, 3 runs (4 atoms, 5×5×5 k-mesh, light settings): from 18 s (bands at 20 k-points) to 50 s (bands at 28 k-points) on 16 vCPUs, summing to 89 s.", "BoltzTraP2, band interpolation and Boltzmann transport (4 atoms, 12 bands, 80 irreducible k-points): 18 s on 4 vCPUs (AMD EPYC).", "BoltzTraP2, band interpolation and search for valleys (4 atoms, 12 bands, 80 irreducible k-points): 7 s on 4 vCPUs (AMD EPYC).", "Together these used 33 vCPU-minutes."]}}